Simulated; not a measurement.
{"title": "First ligand exchange, on Si₀.₅Ge₀.₅(100), with OH on each dimer's Si and H on its Ge, on alternate sides of the row: Si₂Cl₆ binds at O–H and loses Cl as HCl", "sort": "first ligand exchange", "process": "Steps of this sort occur in a precursor's half-cycle of atomic layer deposition. These molecules and this surface are one of many combinations that were calculated for comparison, and need not be a working process.", "equation": "O–H* + Si₂Cl₆ → O–Si(SiCl₃)Cl₂* + HCl", "notation": "A star marks what is bound to the surface. SiCl₃ is trichlorosilyl.", "surface": "Si₀.₅Ge₀.₅(100), with OH on each dimer's Si and H on its Ge, on alternate sides of the row", "molecules": ["Si₂Cl₆, hexachlorodisilane (HCDS)", "HCl, hydrogen chloride"], "series": [{"series": "on several surfaces: Si₂Cl₆ binds at X–H and loses Cl as HCl", "what_changes": "the surface", "here": "Si₀.₅Ge₀.₅(100), with OH on each dimer's Si and H on its Ge, on alternate sides of the row"}], "method": {"slab": "The slab was cut from the bulk crystal, with 7 atomic layers and an H-capped back. The lowest 2 layers and their H are held. The best arrangements from annealing with the learned potential PET-MAD-S were at most 0.01 eV lower in DFT. The cell has r²SCAN+rVV10's own lattice constants. The alloy is one random arrangement, with each layer half Ge and every dimer Si–Ge, whereas Ge gathers at a real face. For this record DFT relaxed all but the 32 held atoms of the slab's 84 (Ge₂₈Si₂₈H₂₄O₄), in a periodic cell of 11.07 by 11.07 Å at 90° (1.22 nm²) that is 27.5 Å high.", "dft": "Plane-wave PAW DFT in our DFT code, with a cutoff of 540 eV (around which the plane waves fade out), a 2×2 mesh of k-points shifted from Γ by 0.5 and 0.5 of a step, Gaussian smearing of 0.01 eV and a dipole correction. Each gas is one molecule in a box, at the same cutoff. Structures were converged on r²SCAN+rVV10's own forces, to 0.03 eV/Å unless a doubt says otherwise, by our optimiser, in which a learned potential only chooses the next point. Each energy is then a single point with a search for lower electronic states, magnetic ones included. The values in HSE06-D3(BJ), rev-vdW-DF2, RPBE and ωB97M-V are such single points on r²SCAN+rVV10's structures, and not those methods' own minima or saddles. RPBE has no dispersion term, so can put a state that dispersion binds, as it does a large adsorbed molecule, far too high.", "search": "Paths were searched with the potential PET-MAD (PET-MAD-S 1.6, learned from r²SCAN without spin), with D3(BJ) added. From 2 choices of reacting atoms it relaxed 224 poses with the bonds half made, tried to climb from 35 of them to saddles, and drove the bonds from 20 other starts, and found 48 paths, repeats included. A second learned potential made 152 further searches for saddles and relaxed 200 poses of the adsorbed gas. One of the lowest paths was then tried in DFT. Each saddle has a negative curvature in DFT, and was followed down on both sides. A lower path, or another reaction altogether, may exist. Any barrier between the gas and the path's start wasn't searched for in DFT.", "clusters": "A value “on a cluster” is the slab's in ωB97M-V, plus the named method's less ωB97M-V's on H4Cl6OSi3, which is cut from each structure around the reacting atoms, with H on its 3 cut bonds. A gas is its own cluster. Those runs are our DFT code's, all-electron and scalar-relativistic, with the functionals in x2c-TZVPPall with added diffuse functions, and with no counterpoise correction. CCSD(T) is on restricted Hartree–Fock orbitals, with a frozen core and frozen natural orbitals, in x2c-TZVPPall, and MP2 adds the step to x2c-QZVPPall with diffuse functions, without extrapolating. Whatever the cluster leaves out, such as most of a molecule's binding by dispersion, stays the hybrid's. As a test of the cut, the change from r²SCAN+rVV10 to ωB97M-V in the barrier differs by 0.04 eV between cluster and slab, or 6% of that value.", "zero_point_terms": "They are harmonic, from the vibrations of 11 atoms at and around the reacting bonds, with all the others held. Each is for r²SCAN+rVV10's own states, and needn't suit a method whose value is between others.", "warnings": "The optimiser's points go through the program's interface for dynamics, which can warn of a trajectory's energy whenever the search jumps to an unrelated structure. A real change of electronic state at a given structure shows against its single point, and is then listed as a doubt."}, "known_errors": ["This sort of step missed our check against measurements. Against 4 measured apparent activation energies, of silanes with silica's OH and of water with Al–CH₃, with zero-point terms added, r²SCAN+rVV10 was off by 0.27 eV on average (31% of their mean size), and too low in 2. On the same structures the error was 0.26 eV (30%) in HSE06-D3(BJ), 0.28 eV (33%) in rev-vdW-DF2, 0.48 eV (56%) in RPBE. Of 5 differences over 0.3 eV between those cases, r²SCAN+rVV10 had the right sign in 3, and was off by 0.45 eV (55%) on average. One reference was measured in supercritical CO₂, and one is our slope through two measured rates. No barrier of a metal precursor, or on a nitride, was checked. As a rough test of energies, one molecule's ligand exchanges in r²SCAN+rVV10 released this share of a whole cycle's measured heat, which includes the film's condensation: 72% for Al₂O₃.", "In 97 random steps of this kind, searched with one potential, a second search with twice the tries found a path more than 0.1 eV lower, or one with no barrier, in 16, where barriers averaged 0.9 eV. Three slower ones hadn't ended, and neither search can find a mechanism that wasn't among its routes.", "On our structures, mostly of non-metals, VASP's single points repeated 133 of r²SCAN+rVV10's barriers to 0.008 eV on average (1% of their mean size), and 159 reaction energies to 0.012 eV (1%). A finer k-mesh moved such values by under 0.01 eV on average (under 1%), and by 0.17 eV at most.", "Energies are electronic ones, extrapolated to no smearing, with no zero-point, thermal or entropy terms and no spin–orbit coupling. They hold for this slab and coverage, and the slab's size wasn't varied for this case."], "reacting_bonds": {"site_and_mechanism": "at an OH bonded to one Si, with that group's own hydrogen", "bonds_to_form": ["H80–Cl91", "Si85–O79"], "bonds_to_break": ["O79–H80", "Si85–Cl91"]}, "outcome": "Two saddles were found on the path.", "values": [{"quantity": "barrier", "definition": "The energy of saddle 2 less that of the adsorbed complex. It's the path's largest rise from a minimum to a later saddle. The path itself starts 0.05 eV above the latter, and no barrier between those two was calculated. In RPBE, another of the path's saddles or minima gives a larger value, which is the one given.", "eV": {"r²SCAN+rVV10": 0.61, "CCSD(T) on a cluster": 0.69, "HSE06-D3(BJ)": 0.57, "rev-vdW-DF2": 0.56, "RPBE": 0.91, "ωB97M-V": 0.66}, "agreement": "The slab's 4 methods with dispersion span 0.10 eV, or 16% of r²SCAN+rVV10's value.", "zero_point_term_to_add_eV": {"r²SCAN+rVV10": -0.05}}, {"quantity": "saddle's energy from the gas", "definition": "The energy of saddle 2 less that of the reactants apart. It's negative where the saddle lies below the gas's level. In RPBE, another of the path's saddles or minima gives a larger value, which is the one given.", "eV": {"r²SCAN+rVV10": 0.04, "CCSD(T) on a cluster": 0.04, "HSE06-D3(BJ)": -0.14, "rev-vdW-DF2": 0.06, "RPBE": 1.51, "ωB97M-V": -0.04}, "agreement": "The slab's 4 methods with dispersion disagree on the sign, and span 0.20 eV. RPBE, without dispersion, has the same sign as r²SCAN+rVV10.", "zero_point_term_to_add_eV": {"r²SCAN+rVV10": -0.03}}, {"quantity": "reverse barrier", "definition": "The energy of saddle 2 less that of the path's end. It's the largest such rise on the way back from the path's end. In RPBE, another of the path's saddles or minima gives a larger value, which is the one given.", "eV": {"r²SCAN+rVV10": 0.92, "CCSD(T) on a cluster": 1.09, "HSE06-D3(BJ)": 0.92, "rev-vdW-DF2": 0.86, "RPBE": 1.06, "ωB97M-V": 0.98}, "agreement": "The slab's 4 methods with dispersion span 0.12 eV, or 13% of r²SCAN+rVV10's value.", "zero_point_term_to_add_eV": {"r²SCAN+rVV10": 0.02}}, {"quantity": "largest rise", "definition": "Each method's own largest rise from one state to a later one, between the reactants and the products, among the states that it calculated. In r²SCAN+rVV10 it's from the adsorbed complex to saddle 2.", "eV": {"r²SCAN+rVV10": 0.61, "CCSD(T) on a cluster": 0.69, "HSE06-D3(BJ)": 0.57, "rev-vdW-DF2": 0.56, "RPBE": 1.51, "ωB97M-V": 0.66}, "agreement": "The slab's 4 methods with dispersion span 0.10 eV, or 16% of r²SCAN+rVV10's value.", "zero_point_term_to_add_eV": {"r²SCAN+rVV10": -0.05}}, {"quantity": "adsorption energy", "definition": "The energy of the adsorbed complex less that of the reactants apart. It's negative where the gas binds, before it reacts. Only places near the reacting sites were searched.", "eV": {"r²SCAN+rVV10": -0.57, "CCSD(T) on a cluster": -0.65, "HSE06-D3(BJ)": -0.71, "rev-vdW-DF2": -0.5, "RPBE": 0.6, "ωB97M-V": -0.7}, "agreement": "The slab's 4 methods with dispersion agree on the sign, and span 0.21 eV, or 37% of r²SCAN+rVV10's value. RPBE, without dispersion, has the opposite sign to r²SCAN+rVV10.", "zero_point_term_to_add_eV": {"r²SCAN+rVV10": 0.03}}, {"quantity": "reaction energy", "definition": "The energy of the products apart less that of the reactants apart. It's negative where the step releases energy. The surface after was relaxed from this path's end, and may not be in its lowest form.", "eV": {"r²SCAN+rVV10": -0.61, "CCSD(T) on a cluster": -0.78, "HSE06-D3(BJ)": -0.78, "rev-vdW-DF2": -0.58, "RPBE": 0.07, "ωB97M-V": -0.72}, "agreement": "The slab's 4 methods with dispersion agree on the sign, and span 0.20 eV, or 33% of r²SCAN+rVV10's value. RPBE, without dispersion, has the opposite sign to r²SCAN+rVV10.", "zero_point_term_to_add_eV": {"r²SCAN+rVV10": -0.1}}, {"quantity": "reaction energy to the lowest product found", "definition": "The same equation's energy, to the lowest product of a separate search over sites and conformers, which a learned potential proposed and DFT relaxed. No path to that product was calculated. This case's series take this value. Its route or site, before it relaxed: at an OH bonded to one Si, with that group's own hydrogen. In it O79 is bonded to Si85 and Si53; Si85 is bonded to O79, Cl92, Cl91 and Si87.", "eV": {"r²SCAN+rVV10": -0.69, "HSE06-D3(BJ)": -0.86, "rev-vdW-DF2": -0.66, "RPBE": 0.01, "ωB97M-V": -0.81}, "agreement": "The slab's 4 methods with dispersion agree on the sign, and span 0.20 eV, or 29% of r²SCAN+rVV10's value."}, {"quantity": "reaction energy before anything leaves", "definition": "The energy of the path's end less that of the reactants apart.", "eV": {"r²SCAN+rVV10": -0.88, "CCSD(T) on a cluster": -1.05, "HSE06-D3(BJ)": -1.06, "rev-vdW-DF2": -0.8, "RPBE": 0.45, "ωB97M-V": -1.02}, "agreement": "The slab's 4 methods with dispersion agree on the sign, and span 0.26 eV, or 30% of r²SCAN+rVV10's value. RPBE, without dispersion, has the opposite sign to r²SCAN+rVV10.", "zero_point_term_to_add_eV": {"r²SCAN+rVV10": -0.05}}, {"quantity": "desorption energy of what leaves", "definition": "The energy of the products apart less that of the path's end. It includes the surface's relaxation afterwards, and no barrier to it was searched for.", "eV": {"r²SCAN+rVV10": 0.28, "CCSD(T) on a cluster": 0.27, "HSE06-D3(BJ)": 0.28, "rev-vdW-DF2": 0.22, "RPBE": -0.38, "ωB97M-V": 0.29}, "agreement": "The slab's 4 methods with dispersion agree on the sign, and span 0.07 eV, or 25% of r²SCAN+rVV10's value. RPBE, without dispersion, has the opposite sign to r²SCAN+rVV10.", "zero_point_term_to_add_eV": {"r²SCAN+rVV10": -0.05}}], "rate_constants": {"about": "log₁₀ of rates in s⁻¹ over one saddle at one site, by harmonic transition-state theory. Each takes its method's energies, and r²SCAN+rVV10's quantum vibrations of the atoms that the zero-point terms cover, with those under 50 cm⁻¹ raised to that. The spread is that of the methods with dispersion. It isn't the whole error, since tunnelling, other paths, anharmonic motion and the other atoms' entropy are left out. None is given where a barrier is too low for the theory, or from a molecule that the method binds by under 3kT. They haven't been checked against measurements, and aren't rates of growth or etching.", "tables": [{"of": "From the gas over saddle 2. It's for a free site and an ideal gas at 1 Torr, and holds while adsorbed molecules mostly desorb again. None is given where they would mostly fill the site. In RPBE another saddle or minimum gives a larger rise, so there the step is probably slower.", "rates": [{"celsius": 100, "log10_per_second": {"r²SCAN+rVV10": -1.5, "CCSD(T) on a cluster": -1.6, "HSE06-D3(BJ)": 0.9, "rev-vdW-DF2": -1.9, "RPBE": -19.3, "ωB97M-V": -0.5}, "spread_in_decades": 2.8}, {"celsius": 200, "log10_per_second": {"r²SCAN+rVV10": -1.4, "CCSD(T) on a cluster": -1.4, "HSE06-D3(BJ)": 0.5, "rev-vdW-DF2": -1.7, "RPBE": -15.4, "ωB97M-V": -0.6}, "spread_in_decades": 2.2}, {"celsius": 300, "log10_per_second": {"r²SCAN+rVV10": -1.3, "CCSD(T) on a cluster": -1.3, "HSE06-D3(BJ)": 0.3, "rev-vdW-DF2": -1.5, "RPBE": -12.9, "ωB97M-V": -0.7}, "spread_in_decades": 1.8}, {"celsius": 400, "log10_per_second": {"r²SCAN+rVV10": -1.2, "CCSD(T) on a cluster": -1.2, "HSE06-D3(BJ)": 0.1, "rev-vdW-DF2": -1.4, "RPBE": -11.1, "ωB97M-V": -0.7}, "spread_in_decades": 1.5}]}, {"of": "From the adsorbed complex over saddle 2. The molecule can desorb instead, so this doesn't rank gases by how readily they react. In RPBE another saddle or minimum gives a larger rise, so there the step is probably slower.", "rates": [{"celsius": 100, "log10_per_second": {"r²SCAN+rVV10": 4.5, "CCSD(T) on a cluster": 3.5, "HSE06-D3(BJ)": 5.1, "rev-vdW-DF2": 5.2, "RPBE": null, "ωB97M-V": 3.8}, "spread_in_decades": 1.7}, {"celsius": 200, "log10_per_second": {"r²SCAN+rVV10": 6.0, "CCSD(T) on a cluster": 5.2, "HSE06-D3(BJ)": 6.5, "rev-vdW-DF2": 6.6, "RPBE": null, "ωB97M-V": 5.5}, "spread_in_decades": 1.4}, {"celsius": 300, "log10_per_second": {"r²SCAN+rVV10": 7.1, "CCSD(T) on a cluster": 6.4, "HSE06-D3(BJ)": 7.4, "rev-vdW-DF2": 7.5, "RPBE": null, "ωB97M-V": 6.6}, "spread_in_decades": 1.1}, {"celsius": 400, "log10_per_second": {"r²SCAN+rVV10": 7.8, "CCSD(T) on a cluster": 7.2, "HSE06-D3(BJ)": 8.1, "rev-vdW-DF2": 8.1, "RPBE": null, "ωB97M-V": 7.4}, "spread_in_decades": 0.9}]}, {"of": "Backwards from the path's end over saddle 2. The molecule can desorb instead, so this doesn't rank gases by how readily they react. In RPBE another saddle or minimum gives a larger rise, so there the step is probably slower.", "rates": [{"celsius": 100, "log10_per_second": {"r²SCAN+rVV10": -1.0, "CCSD(T) on a cluster": -3.3, "HSE06-D3(BJ)": -1.0, "rev-vdW-DF2": -0.3, "RPBE": null, "ωB97M-V": -1.8}, "spread_in_decades": 3.0}, {"celsius": 200, "log10_per_second": {"r²SCAN+rVV10": 1.6, "CCSD(T) on a cluster": -0.2, "HSE06-D3(BJ)": 1.6, "rev-vdW-DF2": 2.2, "RPBE": null, "ωB97M-V": 1.0}, "spread_in_decades": 2.4}, {"celsius": 300, "log10_per_second": {"r²SCAN+rVV10": 3.3, "CCSD(T) on a cluster": 1.8, "HSE06-D3(BJ)": 3.3, "rev-vdW-DF2": 3.8, "RPBE": null, "ωB97M-V": 2.8}, "spread_in_decades": 2.0}, {"celsius": 400, "log10_per_second": {"r²SCAN+rVV10": 4.5, "CCSD(T) on a cluster": 3.2, "HSE06-D3(BJ)": 4.5, "rev-vdW-DF2": null, "RPBE": null, "ωB97M-V": 4.1}}]}]}, "notes": ["DFT's first path began with a bond already parted or formed, and the way there raised its top to +0.14 eV from the reactants apart in r²SCAN+rVV10. It then tried the proposed paths that start whole and whose saddles lay below that. This record gives the second path. The first's last energy is -0.67 eV."], "states": {"about": "All of these are r²SCAN+rVV10's, unless a key names another method. An atom's number is its place in the cell, and a bonded neighbour is any atom within about 1.3 times the sum of the covalent radii, which at a saddle can be a mere contact. Energies count from the surface before the step, with any arriving gas far away. An imaginary wavenumber is from DFT's curvature along a direction that the optimiser's model gave, so its size is a lower limit. Stiff vibrations are the harmonic ones above 1300 cm⁻¹, of the atoms around the reacting bonds alone. Bader's charges are left out where their basins were doubtful, and on a slab with covalent bonds between like atoms, where their signs can mislead. Löwdin's are on another scale, and are too positive by the electrons that their orbitals miss, as their mean shows. A slab's gap and edges are those of the whole thin slab at its k-points, surface states and underside included, so they aren't the material's own. Those points omit Γ, so they can overstate even the slab's gap, and serve only to compare states. Where a molecule has no bound empty level, its LUMO is a state of its box. The dipole is the whole cell's, and is positive where its positive end is on top.", "in_order": [{"state": "the surface before the step", "is": "a minimum", "lengths_Å": {"O79–H80": 0.96}, "stiff_vibrations_per_cm": [3835], "bonded_neighbours_Å": {"O79": "H80 0.96, Si53 1.66", "H80": "O79 0.96"}, "loewdin_charges_e": {"O79": -0.74, "H80": 0.43, "mean of all atoms": 0.04}, "gap_eV": {"r²SCAN+rVV10": 1.48, "HSE06-D3(BJ)": 1.89}, "band_edges_from_the_vacuum_eV": {"r²SCAN+rVV10": {"highest_filled": -4.72, "lowest_empty": -3.24}, "HSE06-D3(BJ)": {"highest_filled": -4.98, "lowest_empty": -3.09}}, "dipole_e_Å": 0.23}, {"state": "the arriving gas", "is": "a molecule of Si₂Cl₆", "lengths_Å": {"Si85–Cl91": 2.03}, "bonded_neighbours_Å": {"Si85": "Cl92 2.03, Cl90 2.03, Cl91 2.03, Si87 2.33", "Cl91": "Si85 2.03"}, "loewdin_charges_e": {"Si85": 0.91, "Cl91": -0.2, "mean of all atoms": 0.08}, "homo_lumo_gap_eV": {"r²SCAN+rVV10": 6.07, "HSE06-D3(BJ)": 6.81}}, {"state": "the adsorbed complex", "is": "a minimum off the path, the lowest that was found with the gas whole, which may lie at another site", "energy_eV": -0.57, "lengths_Å": {"Si85–Cl91": 2.04, "Si85–O79": 2.91, "Si87–O79": 2.93}, "stiff_vibrations_per_cm": [3750], "bonded_neighbours_Å": {"O79": "H80 0.97, Si53 1.68", "Si85": "Cl92 2.04, Cl90 2.04, Cl91 2.04, Si87 2.36", "Si87": "Cl86 2.04, Cl88 2.04, Cl89 2.05, Si85 2.36", "Cl91": "Si85 2.04"}, "loewdin_charges_e": {"O79": -0.73, "Si85": 0.9, "Si87": 0.91, "Cl91": -0.2, "mean of all atoms": 0.04}, "gap_eV": {"r²SCAN+rVV10": 1.5, "HSE06-D3(BJ)": 1.91}, "dipole_e_Å": 0.07}, {"state": "the path's start", "is": "a minimum", "energy_eV": -0.53, "lengths_Å": {"H80–Cl91": 2.54, "Si85–O79": 2.98, "O79–H80": 0.96, "Si85–Cl91": 2.05}}, {"state": "saddle 1", "is": "a saddle", "energy_eV": 0.03, "lengths_Å": {"H80–Cl91": 2.2, "Si85–O79": 1.89, "O79–H80": 0.98, "Si85–Cl91": 2.15}, "angles_deg": {"O79–H80–Cl91": 108, "Si85–Cl91–H80": 65, "H80–O79–Si85": 104, "Cl91–Si85–O79": 82}, "imaginary_wavenumber_per_cm": 29, "stiff_vibrations_per_cm": [3532], "bonded_neighbours_Å": {"O79": "H80 0.98, Si53 1.80, Si85 1.89", "H80": "O79 0.98", "Si85": "O79 1.89, Cl90 2.10, Cl91 2.15, Cl92 2.18, Si87 2.33", "Cl91": "Si85 2.15"}, "loewdin_charges_e": {"O79": -0.65, "H80": 0.42, "Si85": 0.95, "Cl91": -0.28, "mean of all atoms": 0.04}, "gap_eV": {"r²SCAN+rVV10": 1.5, "HSE06-D3(BJ)": 1.92}, "dipole_e_Å": -0.27}, {"state": "intermediate 1", "is": "a minimum", "energy_eV": -0.03, "lengths_Å": {"H80–Cl91": 2.1, "Si85–O79": 1.8, "O79–H80": 0.99, "Si85–Cl91": 2.23}}, {"state": "saddle 2", "is": "a saddle", "energy_eV": 0.04, "lengths_Å": {"H80–Cl91": 1.76, "Si85–O79": 1.74, "O79–H80": 1.06, "Si85–Cl91": 2.54}, "angles_deg": {"O79–H80–Cl91": 136, "Si85–Cl91–H80": 56, "H80–O79–Si85": 96, "Cl91–Si85–O79": 73}, "imaginary_wavenumber_per_cm": 128, "stiff_vibrations_per_cm": [2276], "bonded_neighbours_Å": {"O79": "H80 1.06, Si85 1.74, Si53 1.78", "H80": "O79 1.06", "Si85": "O79 1.74, Cl90 2.03, Cl92 2.12, Cl91 2.54, Si87 2.34", "Cl91": "Si85 2.54"}, "loewdin_charges_e": {"O79": -0.67, "H80": 0.37, "Si85": 1.0, "Cl91": -0.41, "mean of all atoms": 0.04}, "gap_eV": {"r²SCAN+rVV10": 1.5, "HSE06-D3(BJ)": 1.91}, "dipole_e_Å": -0.33}, {"state": "the path's end", "is": "a minimum", "energy_eV": -0.88, "lengths_Å": {"H80–Cl91": 1.3, "Si85–O79": 1.62, "O79–H80": 1.97, "Si85–Cl91": 3.79}, "stiff_vibrations_per_cm": [2712], "bonded_neighbours_Å": {"O79": "Si85 1.62, Si53 1.69", "H80": "Cl91 1.30", "Si85": "O79 1.62, Cl92 2.03, Cl90 2.04, Si87 2.35", "Cl91": "H80 1.30"}, "loewdin_charges_e": {"O79": -0.79, "H80": 0.25, "Si85": 1.06, "Cl91": -0.17, "mean of all atoms": 0.04}, "gap_eV": {"r²SCAN+rVV10": 1.5, "HSE06-D3(BJ)": 1.91}, "dipole_e_Å": 0.01}, {"state": "the surface after the step", "is": "a minimum", "lengths_Å": {"Si85–O79": 1.6}, "bonded_neighbours_Å": {"O79": "Si85 1.60, Si53 1.66", "Si85": "O79 1.60, Cl92 2.03, Cl90 2.04, Si87 2.32"}, "loewdin_charges_e": {"O79": -0.79, "Si85": 1.1, "mean of all atoms": 0.04}, "gap_eV": {"r²SCAN+rVV10": 1.49, "HSE06-D3(BJ)": 1.9}, "band_edges_from_the_vacuum_eV": {"r²SCAN+rVV10": {"highest_filled": -4.94, "lowest_empty": -3.45}, "HSE06-D3(BJ)": {"highest_filled": -5.2, "lowest_empty": -3.3}}, "dipole_e_Å": 0.08}, {"state": "the leaving gas", "is": "a molecule of HCl", "lengths_Å": {"H80–Cl91": 1.28}, "stiff_vibrations_per_cm": [2971], "bonded_neighbours_Å": {"H80": "Cl91 1.28", "Cl91": "H80 1.28"}, "loewdin_charges_e": {"H80": 0.28, "Cl91": -0.19, "mean of all atoms": 0.05}, "homo_lumo_gap_eV": {"r²SCAN+rVV10": 7.77, "HSE06-D3(BJ)": 8.29}}]}, "structures": {"about": "Positions in Å of the reacting groups and the atoms that hold them, with the vacuum along +z. The slab is periodic in its plane, so two bonded atoms may be printed a cell apart. The minima and saddles are r²SCAN+rVV10's.", "the path's start": "Si53 10.47 6.10 15.14; O79 10.67 5.79 16.77; H80 9.95 6.16 17.30; Si85 11.13 4.17 19.23; Cl86 14.22 5.64 20.25; Si87 12.78 5.81 18.82; Cl88 13.72 5.49 17.04; Cl89 12.02 7.70 18.94; Cl90 11.60 3.22 20.97; Cl91 9.29 5.02 19.48; Cl92 11.07 2.77 17.76", "saddle 1": "Si53 10.43 6.07 15.06; O79 10.44 5.75 16.83; H80 9.95 6.46 17.29; Si85 10.61 4.39 18.14; Cl86 13.63 3.07 19.55; Si87 12.70 4.82 19.09; Cl88 13.83 5.79 17.67; Cl89 12.64 5.99 20.75; Cl90 9.84 2.65 19.01; Cl91 9.25 5.66 19.22; Cl92 11.39 3.26 16.45", "saddle 2": "Si53 10.49 6.11 15.03; O79 10.89 5.94 16.76; H80 10.93 6.83 17.32; Si85 10.91 4.87 18.13; Cl86 13.47 2.71 19.53; Si87 12.80 4.65 19.48; Cl88 14.27 5.78 18.61; Cl89 12.50 5.21 21.40; Cl90 9.07 4.57 18.95; Cl91 11.01 7.24 19.04; Cl92 11.13 3.15 16.91", "the path's end": "Si53 10.52 6.09 15.12; O79 10.93 5.82 16.73; H80 10.95 7.55 17.66; Si85 10.86 4.73 17.93; Cl86 13.52 3.22 19.81; Si87 12.69 5.03 19.38; Cl88 14.09 6.16 18.40; Cl89 12.18 5.94 21.12; Cl90 9.11 4.97 18.95; Cl91 10.96 8.46 18.59; Cl92 10.98 2.85 17.20"}, "run_times": ["search for the step's paths with the learned potential PET-MAD and D3(BJ) (92 atoms): 4,960 s on 16 vCPUs (Intel Xeon).", "first guesses at the step's saddles with the learned potential PET-MAD and D3(BJ) (92 atoms): 258 s on 16 vCPUs (Intel Xeon).", "searches for saddles and their ends with a learned potential, and not DFT, 3 runs (92 atoms): 16 to 101 s each on one shared H100.", "turning groups about their bonds, with no energies: 2 s on 4 vCPUs (AMD EPYC).", "relaxations with a learned potential, and not DFT, 2 runs (90 to 92 atoms): 7 to 26 s each on one shared H100.", "checks of the proposed structures with the learned potential PET-MAD and D3(BJ), 2 runs (92 atoms): 18 to 624 s each on 8 vCPUs (AMD EPYC, Intel Xeon).", "r²SCAN+rVV10 relaxation in our DFT code, with the learned potential PET-MAD choosing the steps, 20 runs (84 to 92 atoms): 62 to 554 s each on 16 vCPUs (AMD EPYC, Intel Xeon).", "r²SCAN+rVV10 single point in our DFT code, with a search for lower electronic states, 30 runs (84 to 92 atoms): 90 to 341 s each on 16 vCPUs (AMD EPYC, AMD EPYC 9755, Intel Xeon, Intel Xeon 6975P-C).", "r²SCAN+rVV10 relaxation of a molecule in our DFT code, with the learned potential PET-MAD choosing the steps, 3 runs (2 to 8 atoms): 15 to 18 s each on 8 vCPUs (AMD EPYC, Intel Xeon).", "r²SCAN+rVV10 single point of a molecule in our DFT code, with a search for lower electronic states, 3 runs (2 to 8 atoms): 12 to 25 s each on 8 vCPUs (AMD EPYC).", "r²SCAN+rVV10 search for saddles and their ends in our DFT code, with the learned potential PET-MAD choosing the steps, 3 runs (92 atoms): 824 to 2,486 s each on 16 vCPUs (AMD EPYC, Intel Xeon).", "search for the lowest product with the learned potential PET-MAD and D3(BJ) (92 atoms): 344 s on 16 vCPUs (AMD EPYC).", "rev-vdW-DF2 single point of a molecule in our DFT code, with a search for lower electronic states, 3 runs (2 to 8 atoms): 15 to 36 s each on 8 vCPUs (AMD EPYC, Intel Xeon).", "RPBE single point of a molecule in our DFT code, with a search for lower electronic states, 3 runs (2 to 8 atoms): 6 to 17 s each on 8 vCPUs (AMD EPYC, AMD EPYC 9755, Intel Xeon).", "HSE06-D3(BJ) single point of a molecule in our DFT code, with a search for lower electronic states (8 atoms): 10 s on one H200.", "ωB97M-V single point of a molecule in our DFT code, with a search for lower electronic states (8 atoms): 16 s on one H200.", "HSE06-D3(BJ) single point of a molecule in our DFT code, with a search for lower electronic states, 2 runs (2 atoms): 14 to 16 s each on 8 vCPUs (AMD EPYC).", "ωB97M-V single point of a molecule in our DFT code, with a search for lower electronic states, 2 runs (2 atoms): 36 to 38 s each on 8 vCPUs (AMD EPYC).", "rev-vdW-DF2 single point in our DFT code, with a search for lower electronic states, 3 runs (84 to 90 atoms): 53 to 226 s each on 16 vCPUs (AMD EPYC, Intel Xeon).", "RPBE single point in our DFT code, with a search for lower electronic states, 3 runs (84 to 90 atoms): 85 to 192 s each on 16 vCPUs (Intel Xeon).", "HSE06-D3(BJ) single point in our DFT code, with a search for lower electronic states (84 atoms): 449 s on 16 vCPUs (AMD EPYC).", "ωB97M-V single point in our DFT code, with a search for lower electronic states (84 atoms): 3,604 s on 16 vCPUs (Intel Xeon).", "rev-vdW-DF2 single points on 5 structures in our DFT code, with a search for lower electronic states, 2 runs (92 atoms): 313 to 604 s each on 16 vCPUs (AMD EPYC, AMD EPYC 9755).", "RPBE single points on 5 structures in our DFT code, with a search for lower electronic states, 2 runs (92 atoms): 376 to 496 s each on 16 vCPUs (AMD EPYC, AMD EPYC 9755).", "HSE06-D3(BJ) single points on 5 structures in our DFT code, with a search for lower electronic states, 2 runs (92 atoms): 99 s each on one H100.", "ωB97M-V single points on 5 structures in our DFT code, with a search for lower electronic states, 2 runs (92 atoms): 260 to 303 s each on one H100.", "r²SCAN+rVV10 force constants by finite differences in our DFT code, 12 runs (84 to 92 atoms): 318 to 1,790 s each on 16 vCPUs (AMD EPYC, AMD EPYC 9755, Intel Xeon, Intel Xeon 6975P-C).", "r²SCAN+rVV10 force constants by finite differences in our DFT code, 3 runs (2 to 8 atoms): 29 to 246 s each on 8 vCPUs (AMD EPYC, Intel Xeon).", "HSE06-D3(BJ) single point in our DFT code, with a search for lower electronic states (90 atoms): 24 s on one H100.", "ωB97M-V single point in our DFT code, with a search for lower electronic states (90 atoms): 57 s on one H100.", "HSE06-D3(BJ) single point in our DFT code, with a search for lower electronic states (84 atoms): 22 s on one H200.", "ωB97M-V single point in our DFT code, with a search for lower electronic states (84 atoms): 54 s on one H200.", "single points of a molecule or a capped cluster in HSE06-D3(BJ), ωB97M-V, r²SCAN+rVV10, in a triple-zeta basis, in our DFT code, 8 runs (2 to 14 atoms): 3 to 34 s each on 8 vCPUs (AMD EPYC, Intel Xeon).", "CCSD(T) of a molecule or a capped cluster in a triple-zeta basis, with MP2 in a quadruple-zeta one, in our DFT code, 2 runs (2 to 6 atoms): 7 to 11 s each on 8 vCPUs (Intel Xeon).", "CCSD(T) of a molecule or a capped cluster in a triple-zeta basis, with MP2 in a quadruple-zeta one, in our DFT code (8 atoms): 29 s on 16 vCPUs (AMD EPYC).", "CCSD(T) of a molecule or a capped cluster in a triple-zeta basis, with MP2 in a quadruple-zeta one, in our DFT code, 5 runs (12 to 14 atoms): 33 to 62 s each on 32 vCPUs (AMD EPYC)."]}